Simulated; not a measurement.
{"formula": "BaCu2O2", "space_group": "I4_1/amd", "property": "barrier to an ion's migration", "of": {"ion": "Cu", "charge": 1, "mechanism": "vacancy", "path": "the easiest"}, "method": {"name": "r²SCAN in a supercell, on paths from nudged elastic bands in the learned potential PET-MAD", "program": "The DFT code, with UPET 0.3.1 and ASE 3.30 for the paths"}, "notes": ["The barrier is the least energy, above the lowest form of one isolated vacancy, at which the hops that were found join into an endless path. The energy to make the vacancy, its binding to other defects, and zero-point motion are left out.", "The supercell has 80 atoms and repeats every 11.5 Å, with the crystal's lattice held. The vacancy is made by removing Cu⁺, against a uniform background charge, so no polaron goes with it.", "The potential's own values and the size corrections come from structures that the learned potential PET-MAD relaxed and DFT didn't. The potential was trained on r²SCAN, and has no notion of charge.", "Each energy has its own size correction, for the strain between the defect and its periodic copies, which the potential finds in a cell of 320 atoms.", "The search follows a limited number of forms and hops, and can miss a lower path.", "Fixed settings of the search for hops, unless a run says otherwise: BFGS relaxes the defect's forms to 0.015 eV/Å or for 150 steps, whichever comes first. A band starts with 5 to 9 images between its ends, and has springs of 1 eV/Å² and the improved tangent. FIRE moves it to 0.3 eV/Å or for 25 steps, and then, with its top image climbing and looser limits for the others, to 0.04 eV/Å or for 80 steps. A band that passes a resting place is split there. A top image that hasn't settled is then moved on its own, by BFGS. A hop is given up if its ends relax to other places, if over 0.12 eV/Å is left on its top image, or if an atom jumps over 2.2 Å between images. In a larger cell BFGS relaxes each form and saddle to 0.01 eV/Å or for 110 steps, with a saddle kept from moving along its band. Any band still running 120 minutes into the search is stopped, and so is any relaxation at 180 minutes.", "Fixed settings of DFT's correction of a hop: it takes up to 10 quasi-Newton steps, which start from the potential's force constants and move no atom over 0.2 Å. They end once the next is predicted to change the energy by under 0.02 eV, or 0.06 after the last that is allowed, and that change is added. A saddle whose first forces reach 0.15 eV/Å (rms) is also tested by a step off it.", "The remaining notes are on the crystal's structure and ground state.", "r²SCAN puts Cu's and Ag's filled d levels too high, so such a compound's gap is typically 0.8 to 1.5 eV too narrow, and can close."], "structure": {"origin_choice": 2, "cell": {"a": 5.729, "c": 10.034}, "sites": [["Ba", "4a", 0, 0.75, 0.125], ["Cu", "8d", 0, 0, 0.5], ["O", "8e", 0, 0.25, 0.1372]], "relaxed_in": "r²SCAN", "starting_structure": "a measured one from the Crystallography Open Database"}, "values": {"barrier_eV": 0.95, "path_crosses_the_crystal": "in all three directions", "hops_calculated_in_DFT": [{"between": "two Cu sites", "length_Å": 3.22, "direction": "along ⟨111⟩", "saddle_above_the_lowest_form_eV": 0.95}, {"between": "two Cu sites", "length_Å": 2.86, "direction": "along a", "saddle_above_the_lowest_form_eV": 0.99}], "neighbours_of_the_moving_ion": {"at_the_limiting_saddle": "2 O at 2.00 Å and 2 Cu at 2.68 Å", "nearest_other_atom_there": "O at 2.77 Å", "nearest_O_there_had_they_not_moved": "2.27 Å", "nearest_O_when_it_is_on_its_lattice_site": "2 at 1.83 Å"}, "size_correction_in_the_barrier_eV": 0.01, "by_the_learned_potential_alone": {"barrier_eV": 1.02, "energies_along_the_limiting_hop_without_size_correction_eV": [0.0, 0.14, 0.53, 0.91, 1.02, 0.88, 0.47, 0.13, 0.0], "limiting_hop_bows_by_Å": 0.2}}, "ground_state": {"method": "r²SCAN", "program": "dft", "energy_above_hull_meV_per_atom": 0, "magnetic_order": "none"}, "notes_on_the_results": {"notes": ["For the vacancy, DFT's energy is that of a structure which the potential relaxed and DFT didn't, since DFT's forces on it were already small.", "On the potential's vacancy and saddle, r²SCAN found forces of 0.06 eV/Å (rms). Relaxing the saddle in r²SCAN moved atoms by up to 0.07 Å. That took 1 step for the saddle.", "In the supercell the potential has 1.02 eV for the saddle that limits its own easiest path, and on the same structures, with no atom moved, a second potential, PET-OMat, has 0.82 eV."]}, "run_times": {"this_property": ["The learned potential PET-MAD, relaxations and nudged elastic bands for a vacancy's hops (79 atoms, at least 2 paths, minima and saddles relaxed again with 319 atoms): 97 s on 16 vCPUs (AMD EPYC).", "The learned potential PET-MAD, finite-difference Hessian to precondition DFT's steps, 3 runs (79 atoms): 63 to 74 s each on 4 vCPUs (AMD EPYC), summing to 3.4 min.", "r²SCAN single point, 5 runs (79 atoms, 1 k-point, charged cell): 84 s to 3.9 min each on 4 vCPUs (Intel Xeon), summing to 12 min.", "Together these used 89 vCPU-minutes."]}}